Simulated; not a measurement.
{"formula": "Ba4Nd4Zn3PtO15", "space_group": "P6_3mc", "property": "refractive index and optical absorption", "method": {"name": "r²SCAN by independent particles, moved to HSE06's gap, without excitons, local fields, phonons or spin–orbit coupling", "program": "our DFT code", "known_error": "We have no test with 4f electrons held in the core, and in our tests on 54 other crystals with direct gaps over 1.2 eV, it missed the refractive index measured below the gap by 3% on average."}, "notes": ["If p, d or f levels of Pt form a band edge, spin–orbit coupling mixes them, which can brighten a weak or forbidden transition, though not one that parity forbids. The 4f electrons of Nd are held in the core, so every transition from or to them is missing, and the real crystal can absorb light below these onsets.", "If this gap lies between the filled and the empty d levels of Pt, excitations within that shell can absorb light far below it.", "The onsets share the error of HSE06's gap. We have no test on such crystals, and in our tests on nine compounds of Pd, Pt or Ir without moments, none an oxide, fluoride or chloride, HSE06 missed the measured gap by 0.3 eV on average, either way.", "The remaining notes are on the crystal's structure and ground state.", "Nd is calculated as trivalent, with its 4f electrons held in the core, so their moment and levels are left out. Its PAW file is pslibrary's, regenerated with an added f projector that was set by agreement with VASP.", "The gap in r²SCAN is usually too narrow, but the 4f levels that are left out, above all Pr's and Tb's, can really lie inside a wide gap, and make the real one narrower still.", "With spin–orbit coupling a gap in r²SCAN is usually too narrow, so it needn't be nearer the real one than the gap without.", "The ground state's values with spin–orbit coupling are our DFT code's without it, plus the changes that VASP finds in r²SCAN, since our DFT code can't add it with our PAW files that hold 4f electrons in the core."], "caution": "Some of these results are doubtful; see the notes after them.", "structure": {"cell": {"a": 11.748, "c": 6.8}, "sites": [["Ba", "2b", "1/3", "2/3", 0], ["Ba", "6c", 0.1726, 0.8274, 0.3161], ["Nd", "2a", 0, 0, 0.4928], ["Nd", "6c", 0.4767, 0.5233, 0.6621], ["Zn", "6c", 0.1716, 0.8284, 0.8325], ["Pt", "2b", "1/3", "2/3", 0.4761], ["O", "6c", 0.0844, 0.9156, 0.7248], ["O", "6c", 0.251, 0.749, 0.6477], ["O", "6c", 0.4161, 0.5839, 0.3161], ["O", "12d", 0.0577, 0.3943, 0.9601]], "relaxed_in": "r²SCAN", "starting_structure": "a measured one from the Crystallography Open Database"}, "values": {"refractive_index_at_long_wavelengths": 2.05, "electronic_permittivity": 4.19, "refractive_index_at_589_nm": 2.09, "refractive_index_at_589_nm_by_polarisation": {"across c": 2.09, "along c": 2.11}, "birefringence_at_long_wavelengths": 0.018, "birefringence_at_589_nm": 0.02, "abbe_number": 31, "onset_of_direct_absorption_at_1_per_μm_eV": 4.35, "onset_above_band_gap_eV": 0.09, "onset_of_direct_absorption_at_10_per_μm_eV": 4.98, "direct_absorption_at_589_nm_per_μm": 0, "efficiency_of_an_ideal_solar_cell_0.5_μm_thick_by_direct_absorption_percent": 0.0}, "ground_state": {"method": "r²SCAN", "program": "our DFT code", "energy_above_hull_meV_per_atom": 0, "magnetic_order_without_4f_moments": "none"}, "notes_on_the_results": {"notes": ["Every transition is moved up by 1.27 eV, which makes the least direct gap 4.28 eV, as in HSE06. That is also its band gap, to within 0.02 eV.", "The transition across r²SCAN's least direct gap, at K, is forbidden or nearly so: its Kane energy 2|p|²/m is under 0.01 eV. The first transition at that point whose mean Kane energy is 1 eV or more lies 1.07 eV higher.", "The polarisations' onsets lie close together: their spread, from where one reaches 1 per μm to where all do, is 0.01 eV.", "Up to 11 eV, the mean ε₂, smoothed by 0.1 eV, has peaks of 0.32 at 4.5 eV, 6.2 at 7.7 eV, 5.2 at 8.5 eV and 4.9 at 9.5 eV.", "Spin–orbit coupling, which is left out, narrows the least direct gap by an estimated 0.14 eV, and may move the onsets by as much.", "The remaining notes are on the crystal's structure and ground state.", "The ground state's band edges weren't searched for again with spin–orbit coupling, so its gap with that may be too wide."]}, "run_times": {"this_property": ["Our DFT code, HSE06 single point with band energies (54 atoms, 16 k-points, bands at 3 k-points): 10 min on 32 vCPUs (AMD EPYC).", "Our DFT code, r²SCAN single point with independent-particle optics (54 atoms, 36 k-points, 487 bands, k·p interpolation between the k-points): 1.9 min on 16 vCPUs (AMD EPYC).", "Our DFT code, r²SCAN single point with independent-particle optics (54 atoms, 36 k-points, 1 k-point for the optics, 176 empty bands): 86 s on 16 vCPUs (AMD EPYC).", "Together these used 6.4 vCPU-hours."]}}